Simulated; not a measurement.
{"formula": "SrZrF6", "space_group": "Fm-3m", "property": "band gap under pressure", "method": {"name": "r²SCAN, from cells of slightly less and more volume with the shape and atoms relaxed, at 0 K", "program": "dft", "known_error": "In our tests of r²SCAN on nine mostly stiff crystals without moments, the gap's dE/d ln V was on average 1.0 eV from the measured one and its dE/dP 7 meV per GPa, though a soft crystal's error per GPa can be many times that."}, "notes": ["The remaining notes are on the crystal's structure and ground state.", "The gap of a halide in r²SCAN is typically 25 to 35% too narrow, by our tests."], "caution": "Some of these results are doubtful; see the notes after them.", "values": {"gap_slope_with_pressure_meV_per_GPa": null, "gap_slope_with_log_volume_eV": null, "least_direct_gap_slope_with_log_volume_eV": null, "hydrostatic_bulk_modulus_GPa": null}, "structure": {"cell": {"a": 8.864}, "sites": [["Sr", "4a", 0, 0, 0], ["Zr", "4b", 0.5, 0.5, 0.5], ["F", "24e", 0.2726, 0, 0]], "relaxed_in": "r²SCAN", "starting_structure": "a calculated one from the Alexandria database"}, "ground_state": {"method": "r²SCAN", "program": "dft", "energy_above_hull_meV_per_atom": 58, "band_gap_eV": 7.8, "magnetic_order": "none"}, "notes_on_the_results": {"notes": ["Under pressure the structure rearranges, with atoms moving by up to 0.25 Å, so the numbers that follow may be far off, and don't count as results. With 2% less and more volume (steps of 0.02 in ln V), and the shape and atoms relaxed, the pressure changes by +0.36 and −0.99 GPa, which is a bulk modulus of 33.8 GPa. The r²SCAN gap changes by +33 meV when squeezed and by −60 meV when stretched. Those make no single slope. The squeezed side alone gives a dE/d ln V of −1.63 eV and the stretched side −3.00, and neither counts as a result. The least direct gap changes by +33 meV when squeezed and by −60 meV when stretched. Those make no single slope. The squeezed side alone gives a dE/d ln V of −1.66 eV and the stretched side −3.00, and neither counts as a result.", "Its elastic constants didn't settle whether the structure is mechanically stable, and these results are for it with its symmetry kept.", "The remaining notes are on the crystal's structure and ground state.", "The crystal's relaxation began in space group C2/m with 8 atoms in the primitive cell, and ended within 0.03 Å of the higher symmetry of space group Fm-3m.", "The crystal lies 58 meV per atom above another structure of this formula, one from the Materials Project in space group Cmme."]}, "run_times": {"this_property": ["r²SCAN relaxation in a fixed cell, 9 runs (8 atoms, 6×6×6 k-mesh): from 9 s (1 step) to 25 s (3 steps) on 16 vCPUs (Intel Xeon), summing to 2.4 min.", "r²SCAN single point with band energies, 3 runs (8 atoms, 60 k-points): from 16 s (bands at 74 k-points) to 18 s (bands at 73 k-points) on 4 vCPUs (Intel Xeon), summing to 51 s.", "Together these used 41 vCPU-minutes."]}}